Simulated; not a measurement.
{"formula": "Ga7AlO12", "space_group": "P-1", "property": "point defect", "of": {"defect": "interstitial O"}, "method": {"name": "HSE06 supercell at one k-point, with the atoms held where r²SCAN left them after a search in PBEsol, and corrected for its size", "program": "VASP 6.6.1, with our DFT code for the band gap and the permittivities, and pydefect 0.10.1 for the correction", "known_error": "This sort of defect wasn't checked systematically, but donors' levels deeper than 0.1 eV were 0.3 eV from measured ones on average, and anion vacancies' 0.5 eV."}, "notes": ["Charges from +2 to −2 were calculated, in a supercell of 120 atoms whose images lie 9.7 Å apart. There, at one mean-value k-point, away from Γ, VASP relaxed 17 defect structures with PBEsol, and then, with r²SCAN, the best at each charge that the defect held. A relaxation stops, often at its first step in the second functional, once it is predicted to gain under 4 meV more in the first or 8 meV in the second, and that gain is counted. One that runs out of steps may have up to 50 meV left. The size correction (after Kumagai and Oba) uses a static permittivity of 9.6 to 12.1 by axis.", "Each charge's spin was chosen in PBEsol, at a k-point that splits degenerate levels, so a higher one may be the true one. Only its likeliest places were calculated, so a lower one may have been missed. Only the nearest neighbours are listed, so longer bonds may be left out.", "The remaining notes are on the crystal's structure and ground state.", "The gap in r²SCAN is typically 20 to 30% too narrow, by our tests."], "caution": "Some of these results are doubtful; see the notes after them.", "structure": {"cell": {"a": 7.48, "b": 7.593, "c": 8.363, "alpha": 72.73, "beta": 75.3, "gamma": 67.4}, "sites": [["Ga", "2i", 0.0273, 0.291, 0.2881], ["Ga", "2i", 0.0935, 0.0899, 0.7048], ["Ga", "2i", 0.1635, 0.6586, 0.0444], ["Ga", "2i", 0.2259, 0.4576, 0.4614], ["Ga", "2i", 0.2768, 0.0415, 0.0368], ["Ga", "2i", 0.3427, 0.8434, 0.4545], ["Ga", "2i", 0.4102, 0.4113, 0.7969], ["Al", "2i", 0.4709, 0.21, 0.2102], ["O", "2i", 0.0376, 0.3103, 0.5267], ["O", "2i", 0.0516, 0.276, 0.0557], ["O", "2i", 0.1235, 0.8831, 0.618], ["O", "2i", 0.1249, 0.8677, 0.1315], ["O", "2i", 0.197, 0.4721, 0.6954], ["O", "2i", 0.2207, 0.4358, 0.2195], ["O", "2i", 0.2924, 0.0622, 0.2753], ["O", "2i", 0.3099, 0.0189, 0.8047], ["O", "2i", 0.3752, 0.6338, 0.3697], ["O", "2i", 0.3802, 0.6229, 0.878], ["O", "2i", 0.4496, 0.2231, 0.4359], ["O", "2i", 0.4619, 0.1936, 0.9779]], "relaxed_in": "r²SCAN", "starting_structure": "an ordered model of a disordered alloy, made by putting other elements into a structure from the Materials Project or the Crystallography Open Database and relaxing it with the learned potential PET-OMat"}, "values": {"host_band_gap_eV": 4.38, "stable_charges": [2, 1, 0, -2], "transition_levels": [{"charges": "+2/+1", "above_valence_band_eV": 0.61, "below_conduction_band_eV": 3.77}, {"charges": "+1/0", "above_valence_band_eV": 0.95, "below_conduction_band_eV": 3.43}, {"charges": "0/-2", "above_valence_band_eV": 3.35, "below_conduction_band_eV": 1.03}]}, "ground_state": {"method": "r²SCAN", "program": "our DFT code", "energy_above_hull_meV_per_atom": 2, "magnetic_order": "none"}, "notes_on_the_results": {"notes": ["VASP then ran HSE06 on five of the defect's structures and on the perfect cell, with the atoms held. Those are the states that were stable in r²SCAN or might become so, and the hybrid hasn't tested any other charge. The valence-band top is the perfect cell's highest level, moved by r²SCAN's step from its k-point to the true top, and the gap of 4.4 eV is HSE06's by our DFT code.", "As the Fermi level rises through the gap, the defect's charge goes from +2 to +1, then 0, then −2. (+2/+1) lies 0.61 eV above the valence-band top and 3.77 eV below the conduction-band bottom. (+1/0) lies 0.95 eV above the valence-band top and 3.43 eV below the conduction-band bottom. (0/−2) lies 3.35 eV above the valence-band top and 1.03 eV below the conduction-band bottom. It takes more than one electron at once (negative U), and there the charge −1 lies 0.27 eV higher.", "Counting from the valence-band top, the study from r²SCAN's energies, in the same gap, has (+2/+1) at 0.67 eV; (+1/0) at 1.16 eV; (0/−2) at 3.20 eV.", "At a charge of −2, it has 3 Ga at 2.00 to 2.03 Å and 3 O at 2.37 to 2.41 Å, and one O atom has moved 1.0 Å away from it. At a charge of 0, it has 1 O at 1.44 Å. At a charge of +1, with one unpaired electron and 69% of the atoms' spin on two O, it has 1 O at 1.37 Å. At a charge of +2, with two unpaired electrons and 79% of the atoms' spin on two O, it has 1 O at 1.26 Å, and one Ga atom has moved 1.1 Å away from it.", "At a charge of +2, HSE06 leaves a force of 2.2 eV/Å, net of any in the perfect cell, on an atom, so that state might gain up to some tenths of an eV by relaxing.", "In the study in r²SCAN, the last hole at a charge of +2 is bound hardly more deeply, if at all, than one that traps itself in the perfect crystal, which gains 0.63 eV with its self-interaction avoided. So it may belong or pass to the host, and that charge may not be stable. HSE06 often makes so wide a gap too narrow, by a few tenths of an eV or, in the widest, by over 2 eV, so levels may lie further from one edge or both than is given, and one just inside the true gap may be missed."]}, "run_times": {"this_property": ["Our DFT code, r²SCAN single point (40 atoms, 3×3×3 k-mesh): 16 s on 4 vCPUs (AMD EPYC 9R45).", "Our DFT code, HSE06 single point with band energies (40 atoms, 18 k-points, bands at 1 k-point): 4.1 min on 16 vCPUs (AMD EPYC).", "Our DFT code, r²SCAN single point with band energies (40 atoms, 48 k-points, bands at 4 k-points): 19 s on 16 vCPUs (AMD EPYC).", "Our DFT code, r²SCAN DFPT Γ-point phonons, permittivity and Born charges with their ground state (40 atoms, 3×3×3 k-mesh, further k-points of its own for the field's response): 4.3 min on 16 vCPUs (AMD EPYC).", "pydefect, finite-size charge corrections, 20 runs: 2 to 4 s each on 4 vCPUs, summing to 54 s.", "Its runs, timed or not, include those on the perfect crystal, and the semilocal search for the defect's structures."]}}